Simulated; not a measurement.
{"formula": "Rb2Te", "space_group": "P6_3/mmc", "property": "large polarons", "method": {"name": "r²SCAN+rVV10, by Fröhlich's model and Feynman's solution of it, from the band masses, the Born charges and the vibrations at Γ, with the response to a field in r²SCAN", "program": "dft", "known_error": "In our tests on six simple semiconductors and halides, the electrons' coupling lay within 20% of the value that follows from measurements in five (listed by Devreese, arXiv:cond-mat/0004497) and was half of it in CuCl (whose measured phonon we took from memory), and holes, edges of d or f bands and compounds of Pb, Bi or Po weren't tested."}, "notes": ["Spin–orbit coupling is left out. Where an edge is made of the levels of Te, other than s levels, it can change that carrier's mass severalfold, and the other values change with the mass.", "Masses are in electron masses, at the polar phonons' energy from each band edge, and α is the Fröhlich coupling. The model leaves out short-range forces, which can trap a carrier whatever its α.", "The remaining notes are on the crystal's structure and ground state.", "A real form can lie above another if it is made at high pressure or temperature. DFT can also misrank two forms, as r²SCAN puts rutile above anatase, and hcp Co above bcc.", "The gap in r²SCAN+rVV10 is typically 20 to 30% too narrow, by our tests.", "With spin–orbit coupling a gap in r²SCAN+rVV10 is usually too narrow, so it needn't be nearer the real one than the gap without."], "caution": "The crystal's structure or ground state is in some doubt; see the notes after the results.", "structure": {"cell": {"a": 6.056, "c": 7.795}, "sites": [["Rb", "2a", 0, 0, 0], ["Rb", "2c", "1/3", "2/3", 0.25], ["Te", "2d", "1/3", "2/3", 0.75]], "relaxed_in": "r²SCAN+rVV10", "starting_structure": "a calculated one from the Materials Project"}, "values": {"electron_frohlich_coupling": 2.58, "electron_polaron_binding_meV": 32, "electron_polaron_mass_m_e": 0.42, "hole_frohlich_coupling": 4.03, "hole_polaron_binding_meV": 52, "hole_polaron_mass_m_e": 1.8, "mean_longitudinal_polar_phonon_meV": 12}, "ground_state": {"method": "r²SCAN+rVV10", "program": "dft", "energy_above_hull_meV_per_atom": 10, "magnetic_order": "none"}, "notes_on_the_results": {"notes": ["ε∞ is 3.97 and ε₀ is 10.3, and 1/ε∞ − 1/ε₀, as a mean over directions, is 0.153. The longitudinal polar modes that screen most lie between 10 and 16 meV.", "Electrons, at Γ: the conductivity mass is 0.25, and α uses ⟨√m⟩² = 0.25. Summed over the polar modes, α is 2.58, and with a mean phonon of 12 meV the length √(ħ/2mω) is 35.6 Å. The polaron is bound by 32.4 meV, and its mass is 0.42.", "Holes, at Γ: the conductivity mass is 0.56, and α uses ⟨√m⟩² = 0.64. Summed over the polar modes, α is 4.03, and with a mean phonon of 12 meV the length √(ħ/2mω) is 22.2 Å. The polaron is bound by 52.2 meV, and its mass is 1.8. With the band's anisotropy, the coupling adds to the polaron's mass, to first order, as α = 4.99 would in a round band. By direction and band, the masses run from about 0.27 to 1.1 or more, so one mass stands for them only roughly.", "Each band within 0.12 eV of an edge is calculated out to 0.4 Å⁻¹ from it, and interpolated smoothly between the calculated directions. The conductivity mass is from the carriers' mean squared speed in those bands, by Boltzmann's weights. Their kT is set to two fifths of the phonons' energy, so that a parabolic band's current would be carried at that energy.", "For the coupling and the range of masses, a band is taken as a parabola in each direction, which understates α and the polaron's mass where it flattens further out. Where it doesn't reach the phonons' energy, the parabola is fitted where it comes nearest to that, and is rough. In the coupling, a split-off band counts by its Boltzmann factor at 300 K, or is left out if it's over 0.04 eV away and flat in some direction. A polaron's mass is the conductivity mass times the factor that Feynman's whole solution gives for the ellipsoid that best fits its band.", "The remaining notes are on the crystal's structure and ground state.", "The crystal lies 10 meV per atom above another structure of this formula, one from the Materials Project in space group Pnma."]}, "run_times": {"this_property": ["r²SCAN+rVV10 finite-difference Γ-point phonons with their ground state (6 atoms, 100 k-points): 29 s on 16 vCPUs (Intel Xeon).", "r²SCAN DFPT permittivity and Born charges with their ground state (6 atoms, 100 k-points, further k-points of its own for the field's response): 95 s on 4 vCPUs (Intel Xeon).", "r²SCAN+rVV10 single point with band energies (6 atoms, 48 k-points, bands at 42 k-points): 12 s on 4 vCPUs (Intel Xeon).", "Together these used 15 vCPU-minutes."]}}